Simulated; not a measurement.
{"formula": "CrNiPt2", "space_group": "I4/mmm", "property": "magnetic ground state among collinear orders", "method": {"name": "r²SCAN", "program": "dft", "known_error": "On metals of V to Ni other than oxides and halides in our tests, it told rightly whether a magnet has a net moment or is an antiferromagnet in 82 of 96, made strong magnets' net moments 14% too large on average, and gave moments to 13 of 22 that have no magnetic order. Its competing phases and elements may have used any of our builds. Put on one zero, their energies agreed within 0.13 meV per atom in nine of ten, but about one magnetic run in fifty ended in another state."}, "notes": ["The moments are spins alone, and a site's is that within a sphere whose radius is about 0.4 of its atom's shortest bond.", "The values with spin–orbit coupling rest on a further run, with no atom moved and the spins started along c. All the others leave it out.", "r²SCAN puts the magnetic metals Cr, Fe and Co too low in energy beside many of their compounds, so one that has been made can seem unstable, most of all where that element is among its competing phases.", "Plain r²SCAN's moments in the antiferromagnetic metals that we tested were about right where the measured ones are large, but 1 to 2 μB too high where those are about 2 μB or less. Plain r²SCAN also gives moments, small or large, to many metals that have no magnetic order."], "caution": "Some of these results are doubtful; see the notes after them.", "values": {"magnetic_order": "antiferromagnetic", "kind_of_order_is_decided_in_this_method": true, "net_moment_μB_per_formula_unit": 0.0, "site_moments_μB": {"Cr": [2.96, -2.96], "Ni": [0.8, -0.8]}, "with_spin_orbit": {"sizes_of_spin_moments_μB": {"Cr": 2.94, "Ni": 0.78}}, "without_it_on_the_same_k_points": {"sizes_of_spin_moments_μB": {"Cr": 2.96, "Ni": 0.81}}, "list_of_orders": [{"order": "the ground state's order (spins opposed in all of the Cr–Cr pairs at 3.86 Å, half at 4.57 Å and none at 7.34 Å)", "energy_meV_per_magnetic_atom": -60}, {"order": "spins opposed in none of the Cr–Cr pairs at 3.86 Å, all at 4.57 Å and none at 7.34 Å", "energy_meV_per_magnetic_atom": -55}, {"order": "spins opposed in half of the Cr–Cr pairs at 3.86 Å, 3/4 at 4.57 Å and none at 7.34 Å", "energy_meV_per_magnetic_atom": -32}, {"order": "spins opposed in all of the Cr–Cr pairs at 3.86 Å, half at 4.57 Å and all at 7.34 Å", "energy_meV_per_magnetic_atom": -22}, {"order": "parallel spins on Cr with Ni opposed", "energy_meV_per_magnetic_atom": 0}]}, "structure": {"cell": {"a": 3.848, "c": 7.393}, "sites": [["Cr", "2a", 0, 0, 0], ["Ni", "2b", 0, 0, 0.5], ["Pt", "4d", 0, 0.5, 0.25]], "relaxed_in": "r²SCAN", "starting_structure": "a calculated one from the Alexandria database"}, "ground_state": {"method": "r²SCAN", "program": "dft", "energy_above_hull_meV_per_atom": 15}, "notes_on_the_results": {"notes": ["By their coarse meshes of k-points, the list's energies can be several meV off.", "Spins are opposed in half of the Cr–Ni pairs at 2.72 Å and in none at 3.70 Å. The spins form alternating (110) layers, 2.7 Å apart.", "This is the lowest state found from eight collinear starts. The list's distances and energies, per Cr or Ni atom, are from rougher runs with fewer k-points, on the structure relaxed from parallel spins. With the two compared states relaxed and with the full k-points, this state lies 63 meV per Cr or Ni atom below the state whose large Cr spins are parallel. The list leaves out further states, from −16.7 up."]}}